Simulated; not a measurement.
{"formula": "Rh2InSi2", "space_group": "I4/mmm", "property": "relaxed structure and formation energy", "method": {"name": "r²SCAN", "program": "dft", "known_error": "On alloys and other crystals with few anions or none in our tests, it missed measured formation enthalpies by 0.05 eV per atom and volumes by 1.5% on average. Its competing phases and elements may have used any of our builds. Put on one zero, their energies agreed within 0.13 meV per atom in nine of ten, but about one magnetic run in fifty ended in another state."}, "notes": ["A learned potential took the relaxation's first steps, and DFT finished it. No distortion of lower symmetry was looked for, except any that an order of spins or orbitals brings, so the crystal may be unstable against one.", "The hull is built from a list of measured and predicted phases of these elements, in the same method. Most of those were relaxed by a learned potential and then loosely by DFT, which in a few left the potential's cell as it was.", "In our tests the cohesive energies of 22 transition metals missed by 0.4 eV per atom on average, and a compound carries its elements' errors in proportion.", "The states at the Fermi level are averaged over about 0.1 eV.", "The formation energy is relative to fcc Rh, tetragonal In and diamond Si.", "Our list of phases has no other structure of this formula, so none was compared."], "structure": {"cell": {"a": 3.605, "c": 12.056}, "sites": [["Rh", "4e", 0, 0, 0.3779], ["In", "2a", 0, 0, 0], ["Si", "4d", 0, 0.5, 0.25]], "relaxed_in": "r²SCAN", "before_relaxation": {"source": "a calculated one from the Alexandria database", "space_group": "I4/mmm", "cell": {"a": 3.633, "c": 12.14}, "sites": [["Rh", "4e", 0, 0, 0.378], ["In", "2a", 0, 0, 0], ["Si", "4d", 0, 0.5, 0.25]]}}, "values": {"formation_energy_eV_per_atom": -0.62, "energy_above_hull_meV_per_atom": 57, "cohesive_energy_eV_per_atom": 5.14, "band_gap_eV": 0.0, "states_at_fermi_level_per_eV_per_atom": 0.26, "unenhanced_sommerfeld_coefficient_mJ_per_K2_per_mol_of_atoms": 0.6, "density_g_per_cm3": 7.99, "volume_Å3_per_atom": 15.67, "magnetic_order": "none", "dimensions_of_bonding": 3, "is_polar": false, "nearest_neighbours_Å": {"Rh–Si": 2.37, "Rh–In": 2.94}, "neighbours": {"Rh": "4 Si at 2.37 Å, 4 In at 2.94 Å and 1 Rh at 2.95 Å", "In": "8 Rh at 2.94 Å [cube]", "Si": "4 Rh at 2.37 Å and 4 Si at 2.55 Å"}, "shortest_distances_of_other_pairs_Å": {"In–Si": 3.51, "In–In": 3.61}, "lowest_mixture_of_other_formulas": [{"formula": "RhSi", "space_group": "Pnma", "share_of_atoms": 0.8, "formation_energy_eV_per_atom": -0.846, "structure_is_from": "the Materials Project"}, {"formula": "In", "share_of_atoms": 0.2}], "energy_above_that_mixture_meV_per_atom": 57}, "notes_on_the_results": {"notes": ["No lower state came from starting with parallel spins."]}, "run_times": {"relaxation_and_ground_state": ["The learned potential PET-MAD, first guess at the structure, which DFT may not use (5 atoms): 11 s on 4 vCPUs (Intel Xeon).", "r²SCAN single point, 5 runs (5 atoms): from 4 s to 9 s (both of those: 400 k-points, spin-polarised, light settings) on 4 vCPUs, summing to 31 s.", "r²SCAN relaxation (5 atoms, 512 k-points, 6 steps): 17 s on 4 vCPUs (Intel Xeon).", "r²SCAN single point with band energies (5 atoms, 576 k-points, bands at 256 k-points): 20 s on 4 vCPUs (Intel Xeon).", "Together these used 5.3 vCPU-minutes."]}}